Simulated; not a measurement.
{"title": "First ligand exchange, on dried amorphous SiO₂, with strained, exposed Si and 1.4 free OH per nm²: SiMe₃(NMe₂) binds at O–H and loses NMe₂ as HNMe₂", "sort": "first ligand exchange", "process": "Steps of this sort occur in an inhibitor's adsorption for area-selective deposition. These molecules and this surface are one of many combinations that were calculated for comparison, and need not be a working process.", "equation": "O–H* + SiMe₃(NMe₂) → O–SiMe₃* + HNMe₂", "notation": "A star marks what is bound to the surface. Me is methyl and NMe₂ is dimethylamido.", "surface": "dried amorphous SiO₂, with strained, exposed Si and 1.4 free OH per nm²", "molecules": ["SiMe₃(NMe₂), (dimethylamino)trimethylsilane (DMATMS)", "HNMe₂, dimethylamine"], "series": [{"series": "on several surfaces: SiMe₃(NMe₂) binds at X–H and loses NMe₂ as HNMe₂", "what_changes": "the surface", "here": "dried amorphous SiO₂, with strained, exposed Si and 1.4 free OH per nm²"}], "method": {"slab": "The slab was cut from a glass that the learned potential PET-MAD-S 1.6 quenched from the melt, and that r²SCAN+rVV10 relaxed to zero stress. Its lower part is held, and the cut bonds there are capped with H or OH. That potential chose which silanols to condense, and annealed the top, and r²SCAN+rVV10 then chose among several forms. This is one patch of 1.5 nm² of one glass, whose sites differ from each other and from other patches'. It has strained small rings, and hollows about 5 Å deep. Its two silanols are a vicinal pair, with no hydrogen bond. One top Si is strongly flattened, and may be unusually reactive. For this record DFT relaxed all but the 34 held atoms of the slab's 95 (Si₂₉H₈O₅₈), in a periodic cell of 12.05 by 12.04 Å at 91° (1.45 nm²) that is 27.5 Å high.", "dft": "Plane-wave PAW DFT in our DFT code, with a cutoff of 540 eV (around which the plane waves fade out), the Γ point alone, Gaussian smearing of 0.01 eV and a dipole correction. Each gas is one molecule in a box, at the same cutoff. Structures were converged on r²SCAN+rVV10's own forces, to 0.03 eV/Å unless a doubt says otherwise, by our optimiser, in which a learned potential only chooses the next point. Each energy is then a single point with a search for lower electronic states, magnetic ones included. The values in HSE06-D3(BJ), rev-vdW-DF2, RPBE and ωB97M-V are such single points on r²SCAN+rVV10's structures, and not those methods' own minima or saddles. RPBE has no dispersion term, so can put a state that dispersion binds, as it does a large adsorbed molecule, far too high.", "search": "Paths were searched with the potential PET-MAD (PET-MAD-S 1.6, learned from r²SCAN without spin), with D3(BJ) added. From 2 choices of reacting atoms it relaxed 224 poses with the bonds half made, tried to climb from 32 of them to saddles, and drove the bonds from 20 other starts, and found 52 paths, repeats included. A second learned potential made 175 further searches for saddles and relaxed 200 poses of the adsorbed gas. The path that is given began as the second potential's proposal. 7 of the lowest paths were then tried in DFT. The record gives one that runs downhill from the gas if there is one, and otherwise the lowest, preferring those without side reactions. Each saddle has a negative curvature in DFT, and was followed down on both sides. A lower path, or another reaction altogether, may exist. Any barrier between the gas and the path's start wasn't searched for in DFT.", "clusters": "A value “on a cluster” is the slab's in ωB97M-V, plus the named method's less ωB97M-V's on C5H19NOSi2, which is cut from each structure around the reacting atoms, with H on its 3 cut bonds. A gas is its own cluster. Those runs are our DFT code's, all-electron and scalar-relativistic, with the functionals in x2c-TZVPPall with added diffuse functions, and with no counterpoise correction. CCSD(T) is on restricted Hartree–Fock orbitals, with a frozen core and frozen natural orbitals, in x2c-TZVPPall, and MP2 adds the step to x2c-QZVPPall with diffuse functions, without extrapolating. Whatever the cluster leaves out, such as most of a molecule's binding by dispersion, stays the hybrid's. As a test of the cut, the change from r²SCAN+rVV10 to ωB97M-V in the barrier differs by 0.02 eV between cluster and slab, or 4% of that value.", "zero_point_terms": "They are harmonic, from the vibrations of 10 atoms at and around the reacting bonds, with all the others held. Each is for r²SCAN+rVV10's own states, and needn't suit a method whose value is between others. None is given for a value whose free molecule isn't wholly among those atoms. ", "warnings": "The optimiser's points go through the program's interface for dynamics, which can warn of a trajectory's energy whenever the search jumps to an unrelated structure. A real change of electronic state at a given structure shows against its single point, and is then listed as a doubt."}, "known_errors": ["This sort of step missed our check against measurements. Against 4 measured apparent activation energies, of silanes with silica's OH and of water with Al–CH₃, with zero-point terms added, r²SCAN+rVV10 was off by 0.27 eV on average (31% of their mean size), and too low in 2. On the same structures the error was 0.26 eV (30%) in HSE06-D3(BJ), 0.28 eV (33%) in rev-vdW-DF2, 0.48 eV (56%) in RPBE. Of 5 differences over 0.3 eV between those cases, r²SCAN+rVV10 had the right sign in 3, and was off by 0.45 eV (55%) on average. One reference was measured in supercritical CO₂, and one is our slope through two measured rates. No barrier of a metal precursor, or on a nitride, was checked. As a rough test of energies, one molecule's ligand exchanges in r²SCAN+rVV10 released this share of a whole cycle's measured heat, which includes the film's condensation: 72% for Al₂O₃.", "In 97 random steps of this kind, searched with one potential, a second search with twice the tries found a path more than 0.1 eV lower, or one with no barrier, in 16, where barriers averaged 0.9 eV. Three slower ones hadn't ended, and neither search can find a mechanism that wasn't among its routes.", "On our structures, mostly of non-metals, VASP's single points repeated 133 of r²SCAN+rVV10's barriers to 0.008 eV on average (1% of their mean size), and 159 reaction energies to 0.012 eV (1%). A finer k-mesh moved such values by under 0.01 eV on average (under 1%), and by 0.17 eV at most.", "Reactions weren't tested so.", "Energies are electronic ones, extrapolated to no smearing, with no zero-point, thermal or entropy terms and no spin–orbit coupling. They hold for this slab and coverage, and the slab's size wasn't varied for this case."], "reacting_bonds": {"site_and_mechanism": "at an OH bonded to one Si, with that group's own hydrogen", "bonds_to_form": ["H95–N110", "Si96–O94"], "bonds_to_break": ["O94–H95"], "bonds_free_to_break_or_stay": ["Si96–N110"]}, "outcome": "One saddle was found on the path.", "values": [{"quantity": "barrier", "definition": "The energy of the saddle less that of the adsorbed complex. The path itself starts 0.04 eV above the latter, and no barrier between those two was calculated.", "eV": {"r²SCAN+rVV10": 0.58, "CCSD(T) on a cluster": 0.55, "HSE06-D3(BJ)": 0.64, "rev-vdW-DF2": 0.53, "RPBE": 0.55, "ωB97M-V": 0.51}, "agreement": "The slab's 4 methods with dispersion span 0.13 eV, or 22% of r²SCAN+rVV10's value.", "zero_point_term_to_add_eV": {"r²SCAN+rVV10": 0.05}}, {"quantity": "saddle's energy from the gas", "definition": "The energy of the saddle less that of the reactants apart. It's negative where the saddle lies below the gas's level.", "eV": {"r²SCAN+rVV10": -0.43, "CCSD(T) on a cluster": -0.47, "HSE06-D3(BJ)": -0.46, "rev-vdW-DF2": -0.43, "RPBE": 0.76, "ωB97M-V": -0.5}, "agreement": "The slab's 4 methods with dispersion agree on the sign, and span 0.07 eV, or 16% of r²SCAN+rVV10's value. RPBE, without dispersion, has the opposite sign to r²SCAN+rVV10."}, {"quantity": "reverse barrier", "definition": "The energy of the saddle less that of the path's end.", "eV": {"r²SCAN+rVV10": 1.09, "CCSD(T) on a cluster": 1.11, "HSE06-D3(BJ)": 1.14, "rev-vdW-DF2": 0.95, "RPBE": 0.93, "ωB97M-V": 1.08}, "agreement": "The slab's 4 methods with dispersion span 0.19 eV, or 17% of r²SCAN+rVV10's value.", "zero_point_term_to_add_eV": {"r²SCAN+rVV10": -0.01}}, {"quantity": "largest rise", "definition": "Each method's own largest rise from one state to a later one, between the reactants and the products, among the states that it calculated. In r²SCAN+rVV10 it's from the adsorbed complex to the saddle.", "eV": {"r²SCAN+rVV10": 0.58, "CCSD(T) on a cluster": 0.55, "HSE06-D3(BJ)": 0.64, "rev-vdW-DF2": 0.53, "RPBE": 0.76, "ωB97M-V": 0.52}, "agreement": "The slab's 4 methods with dispersion span 0.12 eV, or 21% of r²SCAN+rVV10's value.", "zero_point_term_to_add_eV": {"r²SCAN+rVV10": 0.05}}, {"quantity": "adsorption energy", "definition": "The energy of the adsorbed complex less that of the reactants apart. It's negative where the gas binds, before it reacts. Only places near the reacting sites were searched.", "eV": {"r²SCAN+rVV10": -1.01, "CCSD(T) on a cluster": -1.02, "HSE06-D3(BJ)": -1.1, "rev-vdW-DF2": -0.96, "RPBE": 0.21, "ωB97M-V": -1.02}, "agreement": "The slab's 4 methods with dispersion agree on the sign, and span 0.14 eV, or 14% of r²SCAN+rVV10's value. RPBE, without dispersion, has the opposite sign to r²SCAN+rVV10."}, {"quantity": "reaction energy", "definition": "The energy of the products apart less that of the reactants apart. It's negative where the step releases energy. The surface after was relaxed from this path's end, and may not be in its lowest form.", "eV": {"r²SCAN+rVV10": -1.04, "CCSD(T) on a cluster": -1.07, "HSE06-D3(BJ)": -1.11, "rev-vdW-DF2": -0.96, "RPBE": -0.65, "ωB97M-V": -1.06}, "agreement": "The slab's 4 methods with dispersion agree on the sign, and span 0.15 eV, or 14% of r²SCAN+rVV10's value. RPBE, without dispersion, has the same sign as r²SCAN+rVV10."}, {"quantity": "reaction energy before anything leaves", "definition": "The energy of the path's end less that of the reactants apart.", "eV": {"r²SCAN+rVV10": -1.52, "CCSD(T) on a cluster": -1.59, "HSE06-D3(BJ)": -1.6, "rev-vdW-DF2": -1.37, "RPBE": -0.17, "ωB97M-V": -1.58}, "agreement": "The slab's 4 methods with dispersion agree on the sign, and span 0.23 eV, or 15% of r²SCAN+rVV10's value. RPBE, without dispersion, has the same sign as r²SCAN+rVV10."}, {"quantity": "desorption energy of what leaves", "definition": "The energy of the products apart less that of the path's end. It includes the surface's relaxation afterwards, and no barrier to it was searched for.", "eV": {"r²SCAN+rVV10": 0.49, "CCSD(T) on a cluster": 0.52, "HSE06-D3(BJ)": 0.49, "rev-vdW-DF2": 0.41, "RPBE": -0.49, "ωB97M-V": 0.52}, "agreement": "The slab's 4 methods with dispersion agree on the sign, and span 0.11 eV, or 22% of r²SCAN+rVV10's value. RPBE, without dispersion, has the opposite sign to r²SCAN+rVV10."}], "notes": ["Where two minima follow each other on the path, the saddle between them wasn't located. They can differ in conformation or in bonding.", "A separate search over sites and conformers found no product of this equation alone that lies more than 0.05 eV below this path's.", "No rate is given, since the barrier or the vibrations that were calculated don't support one."], "states": {"about": "All of these are r²SCAN+rVV10's, unless a key names another method. An atom's number is its place in the cell, and a bonded neighbour is any atom within about 1.3 times the sum of the covalent radii, which at a saddle can be a mere contact. Energies count from the surface before the step, with any arriving gas far away. An imaginary wavenumber is from DFT's curvature along a direction that the optimiser's model gave, so its size is a lower limit. Stiff vibrations are the harmonic ones above 1300 cm⁻¹, of the atoms around the reacting bonds alone. A slab's gap and edges are those of the whole thin slab at its k-points, surface states and underside included, so they aren't the material's own. Where a molecule has no bound empty level, its LUMO is a state of its box. The dipole is the whole cell's, and is positive where its positive end is on top.", "in_order": [{"state": "the surface before the step", "is": "a minimum", "lengths_Å": {"O94–H95": 0.96}, "stiff_vibrations_per_cm": [3874], "bonded_neighbours_Å": {"O94": "H95 0.96, Si79 1.62", "H95": "O94 0.96"}, "bader_charges_e": {"O94": -1.43, "H95": 0.61}, "gap_eV": {"r²SCAN+rVV10": 5.8, "HSE06-D3(BJ)": 6.91}, "band_edges_from_the_vacuum_eV": {"r²SCAN+rVV10": {"highest_filled": -8.0, "lowest_empty": -2.2}, "HSE06-D3(BJ)": {"highest_filled": -8.93, "lowest_empty": -2.02}}, "dipole_e_Å": -0.41}, {"state": "the arriving gas", "is": "a molecule of SiC₅H₁₅N", "lengths_Å": {"Si96–N110": 1.73}, "bonded_neighbours_Å": {"Si96": "N110 1.73, C101 1.87, C97 1.87, C105 1.88", "N110": "C111 1.45, C109 1.45, Si96 1.73"}, "bader_charges_e": {"Si96": 3.02, "N110": -1.51}, "homo_lumo_gap_eV": {"r²SCAN+rVV10": 4.76, "HSE06-D3(BJ)": 5.13}}, {"state": "the adsorbed complex", "is": "a minimum off the path, the lowest that was found with the gas whole, which may lie at another site", "energy_eV": -1.01, "lengths_Å": {"Si96–N110": 1.78, "N110–H95": 1.68, "C111–H95": 2.33}, "stiff_vibrations_per_cm": [2762], "bonded_neighbours_Å": {"H95": "O94 1.01", "Si96": "N110 1.78, C101 1.86, C105 1.87, C97 1.87", "N110": "C109 1.47, C111 1.47, Si96 1.78", "C111": "H115 1.09, H117 1.09, H116 1.10, N110 1.47"}, "bader_charges_e": {"H95": 0.64, "Si96": 3.0, "N110": -1.46, "C111": 0.36, "sum over the atoms from the gas": 0.09}, "gap_eV": {"r²SCAN+rVV10": 3.96, "HSE06-D3(BJ)": 4.84}, "dipole_e_Å": -0.19}, {"state": "the path's start", "is": "a minimum", "energy_eV": -0.97, "lengths_Å": {"H95–N110": 1.69, "Si96–O94": 3.34, "O94–H95": 1.01, "Si96–N110": 1.78}}, {"state": "the saddle", "is": "a saddle", "energy_eV": -0.43, "lengths_Å": {"H95–N110": 1.03, "Si96–O94": 2.29, "O94–H95": 1.87, "Si96–N110": 1.91}, "angles_deg": {"O94–H95–N110": 116, "Si96–N110–H95": 98, "H95–O94–Si96": 66, "N110–Si96–O94": 72}, "imaginary_wavenumber_per_cm": 75, "stiff_vibrations_per_cm": [1453, 3312], "bonded_neighbours_Å": {"O94": "Si79 1.56", "H95": "N110 1.03", "Si96": "C101 1.86, C97 1.87, C105 1.90, N110 1.91", "N110": "H95 1.03, C111 1.48, C109 1.48, Si96 1.91"}, "bader_charges_e": {"O94": -1.61, "H95": 0.47, "Si96": 2.98, "N110": -1.32}, "gap_eV": {"r²SCAN+rVV10": 4.5, "HSE06-D3(BJ)": 5.51}, "dipole_e_Å": -0.15}, {"state": "intermediate 1", "is": "a minimum", "energy_eV": -0.5, "lengths_Å": {"H95–N110": 1.02, "Si96–O94": 1.87, "O94–H95": 2.08, "Si96–N110": 2.02}}, {"state": "the path's end", "is": "a minimum", "energy_eV": -1.52, "lengths_Å": {"H95–N110": 1.01, "Si96–O94": 1.67, "O94–H95": 2.52, "Si96–N110": 3.7}, "stiff_vibrations_per_cm": [1461, 3526], "bonded_neighbours_Å": {"O94": "Si79 1.60, Si96 1.67", "H95": "N110 1.01", "Si96": "O94 1.67, C105 1.85, C97 1.86, C101 1.86", "N110": "H95 1.01, C111 1.45, C109 1.45"}, "bader_charges_e": {"O94": -1.69, "H95": 0.34, "Si96": 3.05, "N110": -1.04}, "gap_eV": {"r²SCAN+rVV10": 3.13, "HSE06-D3(BJ)": 4.06}, "dipole_e_Å": -0.36}, {"state": "the surface after the step", "is": "a minimum", "lengths_Å": {"Si96–O94": 1.65}, "bonded_neighbours_Å": {"O94": "Si79 1.59, Si96 1.65", "Si96": "O94 1.65, C97 1.86, C105 1.86, C101 1.86"}, "bader_charges_e": {"O94": -1.7, "Si96": 3.06}, "gap_eV": {"r²SCAN+rVV10": 5.22, "HSE06-D3(BJ)": 6.09}, "band_edges_from_the_vacuum_eV": {"r²SCAN+rVV10": {"highest_filled": -7.21, "lowest_empty": -1.99}, "HSE06-D3(BJ)": {"highest_filled": -7.89, "lowest_empty": -1.8}}, "dipole_e_Å": -0.25}, {"state": "the leaving gas", "is": "a molecule of C₂H₇N", "lengths_Å": {"H95–N110": 1.01}, "stiff_vibrations_per_cm": [1478, 3515], "bonded_neighbours_Å": {"H95": "N110 1.01", "N110": "H95 1.01, C109 1.45, C111 1.45"}, "bader_charges_e": {"H95": 0.34, "N110": -1.03}, "homo_lumo_gap_eV": {"r²SCAN+rVV10": 5.15, "HSE06-D3(BJ)": 5.61}}]}, "structures": {"about": "Positions in Å of the reacting groups and the atoms that hold them, with the vacuum along +z. The slab is periodic in its plane, so two bonded atoms may be printed a cell apart. The minima and saddles are r²SCAN+rVV10's.", "the path's start": "Si79 -0.63 6.31 14.94; O94 0.01 5.11 15.79; H95 1.00 4.96 15.92; Si96 2.17 2.89 17.05; C97 0.94 3.10 18.43; H98 0.09 3.72 18.11; H99 0.55 2.12 18.72; H100 1.38 3.55 19.32; C101 1.43 1.91 15.64; H102 1.11 0.93 16.00; H103 2.16 1.74 14.85; H104 0.57 2.42 15.21; C105 3.72 2.04 17.66; H106 3.47 1.07 18.09; H107 4.23 2.62 18.43; H108 4.43 1.87 16.85; C109 2.82 5.55 17.41; N110 2.55 4.51 16.42; C111 3.60 4.52 15.39; H112 1.99 5.62 18.12; H113 2.90 6.52 16.90; H114 3.75 5.38 17.96; H115 3.42 3.74 14.65; H116 4.60 4.37 15.82; H117 3.60 5.49 14.87", "the saddle": "Si79 -0.57 6.24 14.91; O94 0.25 5.08 15.57; H95 1.99 4.67 15.01; Si96 1.31 3.53 16.89; C97 0.59 4.60 18.23; H98 -0.49 4.70 18.07; H99 0.78 4.18 19.22; H100 0.99 5.61 18.20; C101 0.26 2.34 15.90; H102 0.35 1.32 16.28; H103 0.56 2.34 14.85; H104 -0.78 2.65 15.92; C105 2.50 2.41 17.85; H106 1.92 1.91 18.63; H107 3.30 2.96 18.37; H108 2.97 1.63 17.25; C109 3.28 5.51 16.33; N110 2.62 4.32 15.74; C111 3.61 3.39 15.16; H112 2.52 6.24 16.58; H113 3.98 5.93 15.61; H114 3.82 5.21 17.23; H115 3.10 2.51 14.76; H116 4.31 3.07 15.93; H117 4.15 3.89 14.36", "the path's end": "Si79 -0.61 6.32 14.94; O94 0.18 5.20 15.77; H95 2.58 5.01 15.02; Si96 0.23 3.88 16.79; C97 -1.45 3.66 17.55; H98 -2.20 3.42 16.80; H99 -1.43 2.84 18.27; H100 -1.76 4.56 18.08; C101 0.73 2.43 15.74; H102 0.77 1.51 16.34; H103 1.73 2.58 15.32; H104 0.03 2.27 14.92; C105 1.50 4.23 18.10; H106 1.51 3.42 18.83; H107 1.27 5.15 18.64; H108 2.49 4.31 17.66; C109 3.81 6.26 16.05; N110 3.50 4.97 15.44; C111 4.48 4.59 14.44; H112 2.98 6.57 16.68; H113 4.00 7.05 15.31; H114 4.70 6.15 16.66; H115 4.22 3.63 14.00; H116 5.44 4.50 14.93; H117 4.60 5.33 13.62"}, "run_times": ["search for the step's paths with the learned potential PET-MAD and D3(BJ) (117 atoms): 4,362 s on 16 vCPUs (AMD EPYC).", "first guesses at the step's saddles with the learned potential PET-MAD and D3(BJ) (117 atoms): 441 s on 16 vCPUs (AMD EPYC).", "searches for saddles and their ends with a learned potential, and not DFT, 3 runs (117 atoms): 53 to 102 s each on one shared H100.", "turning groups about their bonds, with no energies: 3 s on 4 vCPUs (AMD EPYC).", "relaxations with a learned potential, and not DFT, 2 runs (107 to 117 atoms): 36 to 39 s each on one shared H100.", "checks of the proposed structures with the learned potential PET-MAD and D3(BJ), 2 runs (117 atoms): 50 to 309 s each on 8 vCPUs (AMD EPYC, Intel Xeon).", "r²SCAN+rVV10 relaxation in our DFT code, with the learned potential PET-MAD choosing the steps, 12 runs (95 to 117 atoms): 52 to 96 s each on 16 vCPUs (AMD EPYC, Intel Xeon).", "r²SCAN+rVV10 single point in our DFT code, with a search for lower electronic states, 16 runs (95 to 117 atoms): 58 to 89 s each on 16 vCPUs (AMD EPYC, Intel Xeon).", "r²SCAN+rVV10 relaxation of a molecule in our DFT code, with the learned potential PET-MAD choosing the steps, 3 runs (10 to 22 atoms): 24 to 68 s each on 8 vCPUs (AMD EPYC, Intel Xeon).", "r²SCAN+rVV10 single point of a molecule in our DFT code, with a search for lower electronic states, 3 runs (10 to 22 atoms): 23 to 74 s each on 8 vCPUs (AMD EPYC, Intel Xeon).", "r²SCAN+rVV10 search for saddles and their ends in our DFT code, with the learned potential PET-MAD choosing the steps, 2 runs (117 atoms): 406 to 1,268 s each on 16 vCPUs (AMD EPYC).", "search for the lowest product with the learned potential PET-MAD and D3(BJ) (117 atoms): 545 s on 16 vCPUs (AMD EPYC).", "rev-vdW-DF2 single point of a molecule in our DFT code, with a search for lower electronic states, 2 runs (10 to 22 atoms): 30 to 48 s each on 8 vCPUs (AMD EPYC, Intel Xeon).", "RPBE single point of a molecule in our DFT code, with a search for lower electronic states, 2 runs (10 to 22 atoms): 18 to 34 s each on 8 vCPUs (AMD EPYC, Intel Xeon).", "HSE06-D3(BJ) single point of a molecule in our DFT code, with a search for lower electronic states (22 atoms): 15 s on one H200.", "ωB97M-V single point of a molecule in our DFT code, with a search for lower electronic states (22 atoms): 19 s on one H200.", "HSE06-D3(BJ) single point of a molecule in our DFT code, with a search for lower electronic states (10 atoms): 72 s on 8 vCPUs (Intel Xeon).", "ωB97M-V single point of a molecule in our DFT code, with a search for lower electronic states (10 atoms): 185 s on 8 vCPUs (Intel Xeon).", "rev-vdW-DF2 single point in our DFT code, with a search for lower electronic states (95 atoms): 37 s on 16 vCPUs (AMD EPYC).", "RPBE single point in our DFT code, with a search for lower electronic states (95 atoms): 45 s on 16 vCPUs (AMD EPYC).", "HSE06-D3(BJ) single point in our DFT code, with a search for lower electronic states (95 atoms): 16 s on one H200.", "ωB97M-V single point in our DFT code, with a search for lower electronic states (95 atoms): 27 s on one H200.", "rev-vdW-DF2 single points on 4 structures in our DFT code, with a search for lower electronic states (117 atoms): 325 s on 16 vCPUs (Intel Xeon).", "RPBE single points on 4 structures in our DFT code, with a search for lower electronic states (117 atoms): 127 s on 16 vCPUs (AMD EPYC).", "HSE06-D3(BJ) single points on 4 structures in our DFT code, with a search for lower electronic states (117 atoms): 53 s on one H200.", "ωB97M-V single points on 4 structures in our DFT code, with a search for lower electronic states (117 atoms): 123 s on one H200.", "r²SCAN+rVV10 force constants by finite differences in our DFT code, 5 runs (95 to 117 atoms): 224 to 765 s each on 16 vCPUs (AMD EPYC, Intel Xeon).", "r²SCAN+rVV10 force constants by finite differences in our DFT code, 2 runs (10 to 22 atoms): 278 s each on 8 vCPUs (AMD EPYC, Intel Xeon).", "single points of a molecule or a capped cluster in HSE06-D3(BJ), ωB97M-V, r²SCAN+rVV10, in a triple-zeta basis, in our DFT code, 7 runs (6 to 28 atoms): 6 to 72 s each on 8 vCPUs (AMD EPYC, Intel Xeon).", "CCSD(T) of a molecule or a capped cluster in a triple-zeta basis, with MP2 in a quadruple-zeta one, in our DFT code, 2 runs (6 to 10 atoms): 11 to 43 s each on 8 vCPUs (AMD EPYC, Intel Xeon).", "CCSD(T) of a molecule or a capped cluster in a triple-zeta basis, with MP2 in a quadruple-zeta one, in our DFT code, 5 runs (18 to 28 atoms): 49 to 575 s each on 16 vCPUs (AMD EPYC, Intel Xeon)."]}